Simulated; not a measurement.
{"formula": "Ge4Se3S", "space_group": "P-1", "property": "point defect", "of": {"defect": "Zr on Ge's site", "site": ["Ge", "2i", 0.2415, 0.6162, 0.6207]}, "method": {"name": "r²SCAN+rVV10 supercell at one k-point, searched from several starting structures in PBEsol, corrected for its size, and set against HSE06's band edges, with the energies of the states that are stable or nearly so from a larger supercell of 144 atoms", "program": "VASP 6.6.1, with our DFT code for the band edges and the permittivity, and pydefect 0.10.1 for the correction", "known_error": "Twenty-nine levels of Ti to Cu, nearly all in tetrahedral semiconductors, were 0.2 eV from measured ones on average, but both in gaps of over 3.5 eV were 0.8 too high; formation energies were 0.5 eV off for Schottky and Frenkel pairs, nearly all in halides, and a like calculation of neutral oxygen vacancies was 0.8 eV off; those tests had no larger supercell and no 4d or 5d guest."}, "notes": ["Where Zr has a partly filled d or f shell, its levels are less sure, since r²SCAN misplaces such a shell.", "Each charge's spin was chosen at a k-point that splits degenerate levels, and in PBEsol unless another came close there, so a higher one may be the true one. Only the nearest neighbours are listed, so longer bonds may be left out. An element's sites are numbered in the order in which the structure lists them.", "The remaining notes are on the crystal's structure and ground state.", "The gap in r²SCAN+rVV10 is typically 20 to 30% too narrow, by our tests."], "caution": "Some of these results are doubtful; see the notes after them.", "structure": {"cell": {"a": 5.877, "b": 5.877, "c": 11.481, "alpha": 101.78, "beta": 102.24, "gamma": 100.62}, "sites": [["Ge", "2i", 0.1279, 0.2457, 0.1247], ["Ge", "2i", 0.2415, 0.6162, 0.6207], ["Ge", "2i", 0.244, 0.8698, 0.3799], ["Ge", "2i", 0.3624, 0.255, 0.8678], ["Se", "2i", 0.2074, 0.6968, 0.1511], ["Se", "2i", 0.2975, 0.8065, 0.8499], ["Se", "2i", 0.3034, 0.2988, 0.3547], ["S", "2i", 0.1889, 0.2113, 0.6501]], "relaxed_in": "r²SCAN+rVV10", "starting_structure": "an ordered model of a disordered alloy, made by putting other elements into a structure from the Materials Project or the Crystallography Open Database and relaxing it with the learned potential PET-OMat"}, "values": {"host_band_gap_eV": 1.45, "stable_charges": [2, 1, 0], "further_charges_may_be_stable": true, "transition_levels": [{"charges": "+2/+1", "above_valence_band_eV": 0.55, "below_conduction_band_eV": 0.9}, {"charges": "+1/0", "above_valence_band_eV": null, "below_conduction_band_eV": null}], "formation_energy_with_fermi_level_at_valence_band_top_eV": {"+2": 1.1, "+1": 1.65, "0": null}, "formation_energy_with_fermi_level_in_mid_gap_eV": 2.38, "growth_for_these_energies": {"favours_the_defect": "most", "chemical_potentials_from_elements_at_0_K_eV": {"Zr": -4.19, "Ge": 0.0}, "in_equilibrium_with": ["the phases into which the crystal would decompose, in its place", "solid GeS₂ from the Materials Project", "solid ZrS₂ from the Materials Project"]}, "unpaired_electrons": {"+2": 0, "+1": 1}, "capture_of_a_carrier": {"charge_before": 2, "captures": "electron", "zero_phonon_line_eV": 0.9, "relaxation_energy_eV": 0.2, "mean_phonon_energy_meV": 18, "huang_rhys_factor": 11.2, "classical_barrier_to_nonradiative_capture_eV": 0.63, "emission_peak_if_radiative_eV": 0.71, "emission_width_at_300_K_eV": 0.24}}, "ground_state": {"method": "r²SCAN+rVV10", "program": "our DFT code", "energy_above_hull_meV_per_atom": 31, "magnetic_order": "none"}, "notes_on_the_results": {"notes": ["Charges from +2 to 0 were calculated, in a supercell of 64 atoms whose images lie 11.8 Å apart. There, at one mean-value k-point, away from Γ, VASP relaxed 38 defect structures with PBEsol, and then, with r²SCAN+rVV10, the best at each charge that the defect held. A relaxation stops, often at its first step in the second functional, once it is predicted to gain under 4 meV more in the first or 8 meV in the second, and that gain is counted. One that runs out of steps may have up to 50 meV left. The size correction (after Kumagai and Oba) uses a static permittivity of 17 to 22 by axis. Each of three sites of Ge had its own search through the charges. The numbers here are for the site Ge2, on which the defect costs least in PBEsol at a charge of +2. Of the four sites that Ge has, only three were calculated.", "Aligned by the mean electrostatic potential, HSE06's valence-band top lies 0.15 eV below r²SCAN+rVV10's, and its conduction-band bottom 0.21 eV above r²SCAN+rVV10's, whose gap is 1.10 eV with the supercell's settings. Unless it is said below, a deep level stays put while those edges move, so its depth changes by that edge's shift.", "With r²SCAN+rVV10, VASP also relaxed the states that are stable or nearly so in a larger supercell, of 144 atoms whose images lie 15.6 Å apart, and corrected them likewise. That changed their energies by −0.06 eV at +2, −0.04 eV at +1 and +0.04 eV at 0. The results include those changes, while the structures, the relaxation that follows a capture and any other state's energy are the first cell's. Counting from the valence-band top, the first cell alone gave (+2/+1) at 0.52 eV; (+1/0) not settled.", "The level (+1/0) isn't given: a further electron may well be held like the one before it, but this method can't show how deeply. It isn't known whether the defect can turn negative.", "At a charge of +2, it has 2 S at 2.61 to 2.94 Å, 4 Se at 2.71 to 3.08 Å and 2 Ge at 3.06 Å, where Ge had 1 S at 2.44 Å and 2 Se at 2.57 Å, and lies 0.5 Å off the site. At a charge of +1, with one unpaired electron and 73% of the atoms' spin on one Zr, it has 1 S at 2.55 Å, 4 Se at 2.78 to 3.02 Å and 2 Ge at 2.93 to 3.09 Å, where Ge had 1 S at 2.44 Å and 2 Se at 2.57 Å, and lies 0.4 Å off the site.", "These energies put the crystal 31 meV per atom above its competing phases of other formulas, so it is taken as level with them, which narrows the chemical potentials' range or fixes them.", "At a charge of +2 the defect can capture an electron from the conduction-band bottom, which frees 0.90 eV. The atoms then move, by 5.5 amu^½ Å in mass-weighted distance, and give 0.20 eV to phonons, so the emission peaks at 0.71 eV. Of that relaxation, 0.04 eV is the correction for the cell's size, mostly for the ions' polarisation beyond it. The motion and its forces are only those within the cell. By the forces that set off that motion, the phonons' mean energy is 18 meV, and so the Huang–Rhys factor is 11. That makes the band 0.14 eV wide at half its height in the cold, and 0.24 eV at 300 K. The two states' parabolas cross 0.63 eV up, which is the classical barrier to capture without light. Any error in HSE06's gap passes into these energies. Stiff modes rule the phonons' mean energy, so the Huang–Rhys factor is a lower bound. This isn't the light of a transition within Zr's own d or f shells, which wasn't calculated. In our tests in GaN, this method's emission peaks were 0.15 to 0.9 eV too low.", "The levels on the other sites are only for information, and are from r²SCAN+rVV10's energies in the first supercell, counted from HSE06's valence-band top. On Ge3 it costs 0.24 eV more in mid-gap, and has (+2/+1) at 0.62 eV; (+1/0) at 1.02 eV. On Ge1 it costs 0.26 eV more in mid-gap, and has (+2/+1) at 0.58 eV; (+1/0) at 1.06 eV.", "These further numbers aren't settled. By r²SCAN+rVV10's own states, at +2, +1 and 0, (+1/0) lies 0.11 eV inside the conduction band. A carrier in a wide orbital is counted from its band edge there, and moves with it from r²SCAN to HSE06. The energy of so spread an electron depends on the cell. At its one k-point, the perfect crystal's lowest empty level lies 0.10 eV above the conduction-band bottom.", "These numbers aren't settled, and are only for information. With the Fermi level at the valence-band top, the formation energy came out at 3.09 eV or less at a charge of 0. A bound isn't a run's energy, but that of the next charge with a weakly bound carrier added.", "The functionals r²SCAN+rVV10, HSE06 and DD-RSH-CAM agree that this defect can turn positive (a donor level), and that it is stable at a charge of +2, +1 and 0. A level counts here however deep it is, and needn't dope the crystal. Further charges may be stable in each. The one level that can be compared is (+2/+1): r²SCAN+rVV10, HSE06 and DD-RSH-CAM put it 38%, 40% and 40% of the way up their gaps, and differ by 2% of the gap. Levels that aren't settled in r²SCAN+rVV10, HSE06 or DD-RSH-CAM are left out of this comparison, and the functionals may differ more on those. These results aren't independent: each hybrid starts from r²SCAN+rVV10's structures and spins and tries no other charge, and r²SCAN+rVV10 takes HSE06's band edges."]}, "run_times": {"this_property": ["Our DFT code, r²SCAN single point (16 atoms, 32 k-points): 13 s on 4 vCPUs (AMD EPYC).", "Our DFT code, r²SCAN single point (16 atoms, 140 k-points): 18 s on 16 vCPUs (AMD EPYC).", "Our DFT code, r²SCAN single point with band energies, 3 runs (16 atoms): from 8 s (60 k-points, bands at 4 k-points) to 20 s (32 k-points, bands at 133 k-points) on 16 vCPUs (AMD EPYC), summing to 41 s.", "Our DFT code, r²SCAN single point with band energies (16 atoms, 32 k-points, bands at 15 k-points): 17 s on 4 vCPUs (AMD EPYC).", "Our DFT code, HSE06 single point with band energies (16 atoms, 60 k-points, bands at 9 k-points): 6.8 min on 32 vCPUs (AMD EPYC).", "Our DFT code, r²SCAN DFPT Γ-point phonons, permittivity and Born charges with their ground state (16 atoms, 84 k-points, 216-point k-mesh for the density and further k-points of its own for the field's response): 7.6 min on 16 vCPUs (AMD EPYC).", "pydefect, finite-size charge corrections, 28 runs: 1 to 4 s each on 4 vCPUs (AMD EPYC), summing to 68 s.", "Its runs, timed or not, include those on the perfect crystal, and any on an element, but not those behind its hull of competing phases."]}}